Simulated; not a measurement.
{"title": "H₂S(g) → SH* + H*, at a threefold atom at the trench's edge and the dimer atom that it bears (bare Ga and bare As) on GaAs(001)-β2(2×4)", "sort": "dissociative adsorption", "process": "epitaxy on GaAs from the vapour, or its doping, pretreatment or contamination", "equation": "H₂S(g) → SH* + H*", "surface": "GaAs(001)-β2(2×4): two As dimers on top and one in a trench. It is clean. The site is a threefold atom at the trench's edge and the dimer atom that it bears (Ga and As), which are bare. In the equation, * marks a group on the surface.", "molecules": ["hydrogen sulfide"], "series": [{"series": "dissociative adsorption, as the reaction changes (crystal: GaAs; face: (001)-β2(2×4); cover of the other sites: none; at a threefold atom at the trench's edge and the dimer atom that it bears (bare Ga and bare As))", "what_changes": "the reaction", "here": "H₂S(g) → SH* + H*"}, {"series": "dissociative adsorption, as the site changes (reaction: H₂S(g) → SH* + H*; crystal: GaAs; face: (001)-β2(2×4); cover of the other sites: none)", "what_changes": "the site", "here": "at a threefold atom at the trench's edge and the dimer atom that it bears (bare Ga and bare As)"}, {"series": "dissociative adsorption, as the crystal changes (reaction: H₂S(g) → SH* + H*; face: (001)-β2(2×4); cover of the other sites: none; site: a threefold atom at the trench's edge and the dimer atom that it bears)", "what_changes": "the crystal", "here": "GaAs, at a threefold atom at the trench's edge and the dimer atom that it bears (bare Ga and bare As)"}], "method": {"slab": "The slab has 7 atomic layers, and was built at the bulk's r²SCAN+rVV10 lattice constants. Its lowest two layers are held, as is the underside's ending of H on three dangling bonds in four. The top's reconstruction and cover were chosen, and weren't tested against others. For this record DFT relaxed all but the 56 held atoms of the slab's 124 (Ga₄₄As₅₆H₂₄), in a periodic cell of 15.97 by 15.97 Å at 90° (2.55 nm²) that is 22.5 Å high.", "dft": "Plane-wave PAW DFT in our DFT code, with a cutoff of 510 eV (around which the plane waves fade out), the single k-point (0.25, 0.25), Gaussian smearing of 0.02 eV and a dipole correction. Each gas is one molecule in a box, at the same cutoff. Structures were converged on r²SCAN+rVV10's own forces, to 0.03 eV/Å unless a doubt says otherwise, by our optimiser, in which a learned potential only chooses the next point. Each energy is then a single point with a search for lower electronic states, magnetic ones included. The values in HSE06-D3(BJ), rev-vdW-DF2, RPBE and ωB97M-V are such single points on r²SCAN+rVV10's structures, and not those methods' own minima or saddles. RPBE has no dispersion term, so can put a state that dispersion binds, as it does a large adsorbed molecule, far too high.", "search": "Paths were searched with the potential PET-MAD (PET-MAD-S 1.6, learned from r²SCAN without spin), with D3(BJ) added. From 2 choices of reacting atoms it relaxed 98 poses with the bonds half made, tried to climb from 16 of them to saddles, and drove the bonds from 10 other starts, and found 12 paths, repeats included. The choices were of these sorts: SH goes to the Ga atom and H to the As atom; SH goes to the As atom and H to the Ga atom. One of the lowest paths was then tried in DFT. Each saddle has a negative curvature in DFT, and was followed down on both sides. A lower path, or another reaction altogether, may exist. Any barrier between the gas and the path's start wasn't searched for in DFT.", "zero_point_terms": "They are harmonic, from the vibrations of 9 atoms at and around the reacting bonds, with all the others held. Each is for r²SCAN+rVV10's own states, and needn't suit a method whose value is between others.", "warnings": "The optimiser's points go through the program's interface for dynamics, which can warn of a trajectory's energy whenever the search jumps to an unrelated structure. A real change of electronic state at a given structure shows against its single point, and is then listed as a doubt."}, "known_errors": ["This sort of step missed our check against measurements. Against 3 measured activation energies of hydrides' and HCl's sticking on Si(001) and Ge(001), with zero-point terms added and the lowest of our mechanisms for each, r²SCAN+rVV10 was off by 0.33 eV on average (98% of their mean size), and too low in each. On the same structures the error was 0.26 eV (77%) in HSE06-D3(BJ), 0.21 eV (62%) in rev-vdW-DF2, 0.19 eV (57%) in RPBE. An apparent activation energy of sticking is only a rough measure of the saddle's energy from the gas.", "In 94 random steps of this kind, a second search with two to four times the tries found a path more than 0.1 eV lower, or one with no barrier, in 6, where barriers averaged 1.0 eV. Six slower ones hadn't ended, and neither search can find a mechanism that wasn't among its routes.", "On our structures, mostly of non-metals, VASP's single points repeated 133 of r²SCAN+rVV10's barriers to 0.008 eV on average (1% of their mean size), and 159 reaction energies to 0.012 eV (1%). A finer k-mesh moved such values by under 0.01 eV on average (under 1%), and by 0.17 eV at most.", "Energies are electronic ones, extrapolated to no smearing, with no zero-point, thermal or entropy terms and no spin–orbit coupling. They hold for this slab and coverage, and the slab's size wasn't varied for this case."], "reacting_bonds": {"site_and_mechanism": "SH goes to the Ga atom and H to the As atom", "bonds_to_form": ["S125–Ga14", "H126–As4"], "bonds_to_break": ["S125–H126"]}, "outcome": "One saddle was found on the path.", "values": [{"quantity": "barrier", "definition": "The energy of the saddle less that of the adsorbed complex. The path itself starts 0.05 eV above the latter, and no barrier between those two was calculated.", "eV": {"r²SCAN+rVV10": 0.73, "HSE06-D3(BJ)": 0.81, "rev-vdW-DF2": 0.73, "RPBE": 0.66, "ωB97M-V": 0.97}, "agreement": "The slab's 4 methods with dispersion span 0.24 eV, or 33% of r²SCAN+rVV10's value.", "zero_point_term_to_add_eV": {"r²SCAN+rVV10": -0.09}}, {"quantity": "saddle's energy from the gas", "definition": "The energy of the saddle less that of the reactants apart. It's negative where the saddle lies below the gas's level.", "eV": {"r²SCAN+rVV10": -0.06, "HSE06-D3(BJ)": -0.08, "rev-vdW-DF2": 0.07, "RPBE": 0.47, "ωB97M-V": 0.24}, "agreement": "The slab's 4 methods with dispersion disagree on the sign, and span 0.32 eV. RPBE, without dispersion, has the opposite sign to r²SCAN+rVV10.", "zero_point_term_to_add_eV": {"r²SCAN+rVV10": -0.03}}, {"quantity": "reverse barrier", "definition": "The energy of the saddle less that of the path's end.", "eV": {"r²SCAN+rVV10": 1.02, "HSE06-D3(BJ)": 1.11, "rev-vdW-DF2": 0.91, "RPBE": 0.9, "ωB97M-V": 1.37}, "agreement": "The slab's 4 methods with dispersion span 0.46 eV, or 45% of r²SCAN+rVV10's value.", "zero_point_term_to_add_eV": {"r²SCAN+rVV10": -0.08}}, {"quantity": "adsorption energy", "definition": "The energy of the adsorbed complex less that of the reactants apart. It's negative where the gas binds, before it reacts. Only places near the reacting sites were searched.", "eV": {"r²SCAN+rVV10": -0.78, "HSE06-D3(BJ)": -0.89, "rev-vdW-DF2": -0.66, "RPBE": -0.2, "ωB97M-V": -0.73}, "agreement": "The slab's 4 methods with dispersion agree on the sign, and span 0.23 eV, or 29% of r²SCAN+rVV10's value. RPBE, without dispersion, has the same sign as r²SCAN+rVV10.", "zero_point_term_to_add_eV": {"r²SCAN+rVV10": 0.07}}, {"quantity": "reaction energy", "definition": "The energy of the path's end less that of the reactants apart. It's negative where the step releases energy. The product is the minimum in which this path ends, and may not be the lowest.", "eV": {"r²SCAN+rVV10": -1.08, "HSE06-D3(BJ)": -1.19, "rev-vdW-DF2": -0.85, "RPBE": -0.44, "ωB97M-V": -1.14}, "agreement": "The slab's 4 methods with dispersion agree on the sign, and span 0.34 eV, or 31% of r²SCAN+rVV10's value. RPBE, without dispersion, has the same sign as r²SCAN+rVV10.", "zero_point_term_to_add_eV": {"r²SCAN+rVV10": 0.05}}], "rate_constants": {"about": "log₁₀ of rates in s⁻¹ over one saddle at one site, by harmonic transition-state theory. Each takes its method's energies, and r²SCAN+rVV10's quantum vibrations of the atoms that the zero-point terms cover, with those under 50 cm⁻¹ raised to that. The spread is that of the methods with dispersion. It isn't the whole error, since tunnelling, other paths, anharmonic motion and the other atoms' entropy are left out. None is given where a barrier is too low for the theory, or from a molecule that the method binds by under 3kT. They haven't been checked against measurements, and aren't rates of growth or etching.", "tables": [{"of": "From the gas over the saddle. It's for a free site and an ideal gas at 1 Torr, and holds while adsorbed molecules mostly desorb again. None is given where they would mostly fill the site.", "rates": [{"celsius": 400, "log10_per_second": {"r²SCAN+rVV10": 2.7, "HSE06-D3(BJ)": 2.9, "rev-vdW-DF2": 1.8, "RPBE": -1.2, "ωB97M-V": 0.5}, "spread_in_decades": 2.4}, {"celsius": 550, "log10_per_second": {"r²SCAN+rVV10": 2.7, "HSE06-D3(BJ)": 2.9, "rev-vdW-DF2": 1.9, "RPBE": -0.5, "ωB97M-V": 0.9}, "spread_in_decades": 2.0}, {"celsius": 700, "log10_per_second": {"r²SCAN+rVV10": 2.7, "HSE06-D3(BJ)": 2.9, "rev-vdW-DF2": 2.1, "RPBE": 0.0, "ωB97M-V": 1.2}, "spread_in_decades": 1.7}]}, {"of": "From the adsorbed complex over the saddle. The molecule can desorb instead, so this doesn't rank gases by how readily they react.", "rates": [{"celsius": 400, "log10_per_second": {"r²SCAN+rVV10": 7.9, "HSE06-D3(BJ)": 7.2, "rev-vdW-DF2": 7.8, "RPBE": null, "ωB97M-V": 6.1}, "spread_in_decades": 1.8}, {"celsius": 550, "log10_per_second": {"r²SCAN+rVV10": 8.8, "HSE06-D3(BJ)": 8.2, "rev-vdW-DF2": 8.7, "RPBE": null, "ωB97M-V": 7.3}, "spread_in_decades": 1.5}, {"celsius": 700, "log10_per_second": {"r²SCAN+rVV10": 9.4, "HSE06-D3(BJ)": 9.0, "rev-vdW-DF2": 9.4, "RPBE": null, "ωB97M-V": 8.2}, "spread_in_decades": 1.2}]}, {"of": "Backwards from the path's end over the saddle.", "rates": [{"celsius": 400, "log10_per_second": {"r²SCAN+rVV10": 5.5, "HSE06-D3(BJ)": 4.8, "rev-vdW-DF2": 6.3, "RPBE": 6.4, "ωB97M-V": 2.8}, "spread_in_decades": 3.5}, {"celsius": 550, "log10_per_second": {"r²SCAN+rVV10": 6.8, "HSE06-D3(BJ)": 6.2, "rev-vdW-DF2": 7.5, "RPBE": 7.5, "ωB97M-V": 4.6}, "spread_in_decades": 2.9}, {"celsius": 700, "log10_per_second": {"r²SCAN+rVV10": 7.7, "HSE06-D3(BJ)": 7.2, "rev-vdW-DF2": 8.3, "RPBE": 8.3, "ωB97M-V": 5.9}, "spread_in_decades": 2.4}]}]}, "states": {"about": "All of these are r²SCAN+rVV10's, unless a key names another method. An atom's number is its place in the cell, and a bonded neighbour is any atom within about 1.3 times the sum of the covalent radii, which at a saddle can be a mere contact. Energies count from the surface before the step, with any arriving gas far away. An imaginary wavenumber is from DFT's curvature along a direction that the optimiser's model gave, so its size is a lower limit. Stiff vibrations are the harmonic ones above 1300 cm⁻¹, of the atoms around the reacting bonds alone. Bader's charges are left out where their basins were doubtful, and on a slab with covalent bonds between like atoms, where their signs can mislead. Löwdin's are on another scale, and are too positive by the electrons that their orbitals miss, as their mean shows. A slab's gap and edges are those of the whole thin slab at its k-points, surface states and underside included, so they aren't the material's own. Those points omit Γ, so they can overstate even the slab's gap, and serve only to compare states. Where a molecule has no bound empty level, its LUMO is a state of its box. The dipole is the whole cell's, and is positive where its positive end is on top.", "in_order": [{"state": "the surface before the step", "is": "a minimum", "bonded_neighbours_Å": {"As4": "Ga14 2.39, Ga13 2.52, As6 2.51", "Ga14": "As4 2.39, As31 2.41, As27 2.46"}, "loewdin_charges_e": {"As4": -0.03, "Ga14": 0.23, "mean of all atoms": 0.03}, "gap_eV": {"r²SCAN+rVV10": 1.57, "HSE06-D3(BJ)": 2.01}, "band_edges_from_the_vacuum_eV": {"r²SCAN+rVV10": {"highest_filled": -5.35, "lowest_empty": -3.77}, "HSE06-D3(BJ)": {"highest_filled": -5.56, "lowest_empty": -3.55}}, "dipole_e_Å": -0.84}, {"state": "the arriving gas", "is": "a molecule of H₂S", "lengths_Å": {"S125–H126": 1.34}, "stiff_vibrations_per_cm": [2704, 2718], "bonded_neighbours_Å": {"S125": "H126 1.34, H127 1.34", "H126": "S125 1.34"}, "loewdin_charges_e": {"S125": -0.18, "H126": 0.17, "mean of all atoms": 0.05}, "homo_lumo_gap_eV": {"r²SCAN+rVV10": 6.17, "HSE06-D3(BJ)": 6.45}}, {"state": "the adsorbed complex", "is": "a minimum off the path, the lowest that was found with the gas whole, which may lie at another site", "energy_eV": -0.78, "lengths_Å": {"S125–H126": 1.37, "S125–Ga14": 2.6, "H126–As32": 2.66}, "stiff_vibrations_per_cm": [2383, 2465], "bonded_neighbours_Å": {"Ga14": "As31 2.43, As4 2.43, As27 2.48, S125 2.60", "As32": "Ga48 2.45, Ga45 2.46, As36 2.54", "S125": "H127 1.36, H126 1.37, Ga14 2.60", "H126": "S125 1.37"}, "loewdin_charges_e": {"Ga14": 0.15, "As32": -0.13, "S125": 0.06, "H126": 0.16, "mean of all atoms": 0.03}, "gap_eV": {"r²SCAN+rVV10": 1.6, "HSE06-D3(BJ)": 2.04}, "dipole_e_Å": -0.8}, {"state": "the path's start", "is": "a minimum", "energy_eV": -0.73, "lengths_Å": {"S125–Ga14": 2.6, "H126–As4": 3.59, "S125–H126": 1.35}}, {"state": "the saddle", "is": "a saddle", "energy_eV": -0.06, "lengths_Å": {"S125–Ga14": 2.4, "H126–As4": 1.77, "S125–H126": 1.77}, "angles_deg": {"H126–S125–Ga14": 69, "S125–H126–As4": 136}, "imaginary_wavenumber_per_cm": 828, "stiff_vibrations_per_cm": [2672], "bonded_neighbours_Å": {"As4": "H126 1.77, Ga14 2.45, Ga13 2.51, As6 2.49", "Ga14": "S125 2.40, As31 2.42, As4 2.45, As27 2.47", "S125": "H127 1.35, Ga14 2.40", "H126": "As4 1.77"}, "loewdin_charges_e": {"As4": -0.03, "Ga14": 0.19, "S125": -0.13, "H126": 0.11, "mean of all atoms": 0.03}, "gap_eV": {"r²SCAN+rVV10": 1.58, "HSE06-D3(BJ)": 2.02}, "dipole_e_Å": -0.76}, {"state": "the path's end", "is": "a minimum", "energy_eV": -1.08, "lengths_Å": {"S125–Ga14": 2.23, "H126–As4": 1.51, "S125–H126": 4.18}, "stiff_vibrations_per_cm": [2196, 2671], "bonded_neighbours_Å": {"As4": "H126 1.51, As6 2.48, Ga14 2.50, Ga13 2.51", "Ga14": "S125 2.23, As31 2.45, As27 2.48, As4 2.50", "S125": "H127 1.35, Ga14 2.23", "H126": "As4 1.51"}, "loewdin_charges_e": {"As4": 0.15, "Ga14": 0.2, "S125": -0.24, "H126": 0.05, "mean of all atoms": 0.03}, "gap_eV": {"r²SCAN+rVV10": 1.55, "HSE06-D3(BJ)": 1.99}, "dipole_e_Å": -0.72}]}, "structures": {"about": "Positions in Å of the reacting groups and the atoms that hold them, with the vacuum along +z. The slab is periodic in its plane, so two bonded atoms may be printed a cell apart. The minima and saddles are r²SCAN+rVV10's.", "the path's start": "As4 8.05 6.70 15.60; As6 8.05 9.22 15.62; Ga13 6.11 6.19 14.12; Ga14 9.72 6.16 13.92; As27 10.09 3.99 12.76; As31 10.12 8.00 12.39; S125 11.94 6.30 15.27; H126 11.56 7.40 15.93; H127 12.71 7.02 14.41", "the saddle": "As4 7.96 6.78 15.40; As6 8.02 9.26 15.61; Ga13 5.91 6.15 14.10; Ga14 9.81 6.14 13.91; As27 10.08 3.98 12.75; As31 10.18 8.00 12.42; S125 11.12 6.05 15.91; H126 9.41 6.32 16.29; H127 11.30 7.38 15.97", "the path's end": "As4 8.05 6.83 15.21; As6 8.04 9.28 15.59; Ga13 5.93 6.17 14.03; Ga14 10.13 6.10 14.03; As27 10.08 3.97 12.76; As31 10.14 7.96 12.43; S125 11.98 6.00 15.27; H126 8.05 6.38 16.65; H127 11.92 7.29 15.64"}, "run_times": ["relaxations with the learned potential PET-MAD and D3(BJ) (124 atoms): 31 s on 8 vCPUs (AMD EPYC).", "search for the step's paths with the learned potential PET-MAD and D3(BJ) (127 atoms): 3,184 s on 16 vCPUs (AMD EPYC).", "r²SCAN+rVV10 relaxation in our DFT code, with the learned potential PET-MAD choosing the steps, 4 runs (124 to 127 atoms): 63 to 238 s each on 16 vCPUs (AMD EPYC, Intel Xeon).", "r²SCAN+rVV10 single point in our DFT code, with a search for lower electronic states, 7 runs (124 to 127 atoms): 169 to 730 s each on 16 vCPUs (AMD EPYC, Intel Xeon).", "r²SCAN+rVV10 relaxation of a molecule in our DFT code, with the learned potential PET-MAD choosing the steps (3 atoms): 16 s on 8 vCPUs (AMD EPYC).", "r²SCAN+rVV10 single point of a molecule in our DFT code, with a search for lower electronic states (3 atoms): 17 s on 8 vCPUs (AMD EPYC).", "r²SCAN+rVV10 search for saddles and their ends in our DFT code, with the learned potential PET-MAD choosing the steps (127 atoms): 1,630 s on 16 vCPUs (AMD EPYC 9755).", "rev-vdW-DF2 single point of a molecule in our DFT code, with a search for lower electronic states (3 atoms): 11 s on 8 vCPUs (AMD EPYC).", "RPBE single point of a molecule in our DFT code, with a search for lower electronic states (3 atoms): 8 s on 8 vCPUs (AMD EPYC).", "HSE06-D3(BJ) single point of a molecule in our DFT code, with a search for lower electronic states (3 atoms): 14 s on 8 vCPUs (AMD EPYC).", "ωB97M-V single point of a molecule in our DFT code, with a search for lower electronic states (3 atoms): 28 s on 8 vCPUs (AMD EPYC).", "rev-vdW-DF2 single point in our DFT code, with a search for lower electronic states (124 atoms): 110 s on 16 vCPUs (AMD EPYC).", "RPBE single point in our DFT code, with a search for lower electronic states (124 atoms): 95 s on 16 vCPUs (AMD EPYC).", "HSE06-D3(BJ) single point in our DFT code, with a search for lower electronic states (124 atoms): 34 s on one H100.", "ωB97M-V single point in our DFT code, with a search for lower electronic states (124 atoms): 90 s on one H200.", "rev-vdW-DF2 single points on 3 structures in our DFT code, with a search for lower electronic states (127 atoms): 370 s on 16 vCPUs (AMD EPYC).", "RPBE single points on 3 structures in our DFT code, with a search for lower electronic states (127 atoms): 878 s on 16 vCPUs (Intel Xeon).", "HSE06-D3(BJ) single points on 3 structures in our DFT code, with a search for lower electronic states (127 atoms): 5,505 s on 16 vCPUs (AMD EPYC).", "a run of our DFT code that needed more memory (127 atoms): 2,352 s on 16 vCPUs (AMD EPYC 9755).", "ωB97M-V single points on 3 structures in our DFT code, with a search for lower electronic states (127 atoms): 5,540 s on 32 vCPUs (AMD EPYC).", "r²SCAN+rVV10 force constants by finite differences in our DFT code, 4 runs (124 to 127 atoms): 1,447 to 3,040 s each on 16 vCPUs (AMD EPYC 9755, Intel Xeon, Intel Xeon 6975P-C).", "r²SCAN+rVV10 force constants by finite differences in our DFT code (3 atoms): 31 s on 8 vCPUs (AMD EPYC)."]}